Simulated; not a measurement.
{"formula": "Pt2NiAl", "space_group": "P4/mmm", "property": "orbital make-up of the electronic states", "method": {"name": "r²SCAN, with Löwdin's projections of the states", "program": "our DFT code", "known_error": "In our tests on 61 crystals, our DFT code and VASP agreed within 0.05 eV on a centre and 1 point on a share nine times in ten, but another choice of orbitals often changes a share by 10 to 60% of itself, and typically moves a centre by 0.1 eV, or by 0.3 for an early metal's d and 0.7 for a metal's p."}, "notes": ["Our DFT code projects the states on free atoms' orbitals, made orthogonal by Löwdin's method, and our own script averages over energy, so counts and shares are approximate.", "A shell's centre is the mean energy of the middle 80% of its filled states, over all its element's atoms, and its marks are the means around their 10% and 90% points. Its count includes its share of the bonds, so a formally empty shell has one too.", "Energies are from the Fermi level, and states are counted down to −12 eV, or −17 for Al 3p. A shell may have gaps between its marks, so its centre is a mean and needn't be a level. Weight in a distant band can pull a mark far out, and the centre too.", "Densities of states are of both spins, and are converged to about 5%, except beside narrow peaks and in dips. Those at the Fermi level are averaged over about 0.1 eV, so beside a steep edge they take in its tail.", "The rest of the states lies in shells that aren't named, such as most elements' outer s, or in no orbital, as between the atoms. Most metals' empty p shells aren't projected on, so their neighbours' counts and shares take in part of that weight.", "These states are calculated without spin–orbit coupling, which would split Pt 5d.", "The remaining notes are on the crystal's structure and ground state.", "r²SCAN can give a metal moments that are too large, or that the real one lacks, and can choose the wrong order."], "structure": {"cell": {"a": 3.89, "c": 3.577}, "sites": [["Pt", "2e", 0, 0.5, 0.5], ["Ni", "1a", 0, 0, 0], ["Al", "1c", 0.5, 0.5, 0]], "relaxed_in": "r²SCAN", "starting_structure": "a calculated one from the Alexandria database"}, "values": {"filled_shells": {"Pt 5d": {"electrons_per_atom": 9.0, "centre_eV": -3.88, "lower_mark_eV": -6.2, "upper_mark_eV": -1.4}, "Ni 3d": {"electrons_per_atom": 8.8, "centre_eV": -1.74, "lower_mark_eV": -4.2, "upper_mark_eV": -0.6}, "Al 3p": {"electrons_per_atom": 2.2, "centre_eV": -4.92, "lower_mark_eV": -8.0, "upper_mark_eV": -1.5}}, "states_at_the_fermi_level_per_eV_per_atom": 0.42, "mean_states_per_eV_per_atom_in_ranges_from_the_fermi_level": {"−1.5 to 0 eV": 1.2, "−0.3 to 0 eV": 0.45, "0 to 0.3 eV": 0.49, "0 to 1.5 eV": 0.31}, "shares_at_the_fermi_level_percent": {"Ni 3d": 43, "Pt 5d": 34, "Al 3p": 6, "the rest": 17}, "states_at_the_fermi_level_per_eV_per_atom_of_its_element": {"Pt 5d": 0.29, "Ni 3d": 0.72, "Al 3p": 0.094}}, "ground_state": {"method": "r²SCAN", "program": "our DFT code", "energy_above_hull_meV_per_atom": 0, "magnetic_order": "ferromagnetic"}, "notes_on_the_results": {"notes": ["Within 1.5 eV of the Fermi level the density of states, per eV and atom and averaged over about 0.1 eV, is highest (1.75) at −1.05 eV. Within 1.5 eV of the Fermi level it is lowest (0.16) at +0.90 eV."]}, "run_times": {"this_property": ["Our DFT code, r²SCAN single point with density of states (4 atoms, 810 k-points, 5,202-point k-mesh for the density of states, spin-polarised): 55 s on 4 vCPUs (AMD EPYC)."]}}